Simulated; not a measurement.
{"formula": "La2ZnTi3O10", "space_group": "I-4m2", "property": "refractive index and optical absorption", "method": {"name": "r²SCAN by independent particles, moved to HSE06's gap, without excitons, local fields, phonons or spin–orbit coupling", "program": "dft", "known_error": "In our tests on 54 crystals with direct gaps over 1.2 eV, it missed the refractive index measured below the gap by 3% on average, while Abbe numbers were about a quarter too high, and absorption near the edge was often only half the measured."}, "notes": ["r²SCAN misplaces the f levels of La, so the transitions from or to them are unreliable.", "The onsets share the error of HSE06's gap. In our tests on 25 oxides of early transition metals to which it gave 2 to 4 eV, HSE06 missed the measured gap, mostly an edge of absorption, by 0.4 eV on average, and was usually too wide.", "The remaining notes are on the crystal's structure and ground state.", "The gap in r²SCAN is typically 20 to 30% too narrow, by our tests."], "values": {"refractive_index_at_long_wavelengths": 2.19, "electronic_permittivity": 4.81, "refractive_index_at_589_nm": 2.26, "birefringence_at_long_wavelengths": 0.012, "birefringence_at_589_nm": 0.006, "abbe_number": 25, "onset_of_direct_absorption_at_1_per_μm_eV": 4.07, "onset_above_band_gap_eV": 0.4, "onset_of_direct_absorption_at_10_per_μm_eV": 4.73, "direct_absorption_at_589_nm_per_μm": 0, "efficiency_of_an_ideal_solar_cell_0.5_μm_thick_by_direct_absorption_percent": 0.1}, "structure": {"cell": {"a": 3.822, "c": 26.933}, "sites": [["La", "4e", 0, 0, 0.4196], ["Zn", "2c", 0, 0.5, 0.25], ["Ti", "2a", 0, 0, 0], ["Ti", "4e", 0, 0, 0.1574], ["O", "4e", 0, 0, 0.0719], ["O", "4e", 0, 0, 0.2236], ["O", "4f", 0, 0.5, 0.0008], ["O", "4f", 0, 0.5, 0.1435], ["O", "4f", 0, 0.5, 0.6401]], "relaxed_in": "r²SCAN", "starting_structure": "a calculated one from the Materials Project"}, "ground_state": {"method": "r²SCAN", "program": "dft", "energy_above_hull_meV_per_atom": 45, "magnetic_order": "none"}, "notes_on_the_results": {"notes": ["Every transition is moved up by 1.09 eV, which makes the least direct gap 3.82 eV, as in HSE06. The band gap in HSE06 is 3.67 eV, and without phonons nothing is absorbed between the two.", "The transition across r²SCAN's least direct gap, at Γ, is weak: its Kane energy 2|p|²/m is 0.27 eV, as a mean over polarisations (0.41 across c and 0.00 along c). That is summed over the 3 transitions within about 0.03 eV of the lowest. The first transition at that point whose mean Kane energy is 1 eV or more lies 0.58 eV higher.", "Some polarisation reaches 1 per μm at 4.05 eV, and at 4.72 eV all of them do, a spread of 0.67 eV. By axis, it is first reached at 4.05 eV across c and 4.72 eV along c.", "Up to 11 eV, the mean ε₂, smoothed, has peaks of 6.9 at 5.9 eV, 5.6 at 7.6 eV and 5.8 at 9.3 eV."]}, "run_times": {"this_property": ["HSE06 single point with band energies (16 atoms, 49 k-points, bands at 5 k-points): 32 s on 16 vCPUs (AMD EPYC).", "r²SCAN single point with independent-particle optics, 2 runs (16 atoms, 100 k-points): 23 s (1 k-point for the optics, 64 empty bands) and 5.8 min (84 empty bands) on 4 vCPUs (AMD EPYC).", "Together these used 33 vCPU-minutes."]}}